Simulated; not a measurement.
{"formula": "ScTi4S8", "space_group": "R-3m", "property": "relaxed structure and formation energy", "method": {"name": "r²SCAN", "program": "dft", "known_error": "On compounds other than oxides and halides in our tests, it missed measured formation enthalpies by 0.06 eV per atom and volumes by 1.6% on average. Its competing phases and elements may have used one too. Put on one zero, their energies agreed within 0.13 meV per atom in nine of ten, but about one magnetic run in fifty ended in another state."}, "notes": ["A learned potential took the relaxation's first steps, and DFT finished it. No distortion of lower symmetry was looked for, except any that an order of spins or orbitals brings, so the crystal may be unstable against one.", "The hull is built from a list of measured and predicted phases of these elements, in the same method. Most of those were relaxed by a learned potential and then loosely by DFT, which in a few left the potential's cell as it was.", "In our tests the cohesive energies of 22 transition metals missed by 0.4 eV per atom on average, and a compound carries its elements' errors in proportion.", "The states at the Fermi level are averaged over about 0.1 eV.", "A label such as Ti1 counts that element's sites, in the structure's order.", "The formation energy is relative to hcp Sc (ferromagnetic in r²SCAN, unlike the real metal; the moments lower that metal by about 40 meV per Sc atom), ω-Ti (lower in r²SCAN than its usual form) and orthorhombic S₈.", "Our list of phases has no other structure of this formula, so none was compared."], "structure": {"cell": {"a": 6.87, "c": 18.087}, "sites": [["Sc", "3a", 0, 0, 0], ["Ti", "3b", 0, 0, 0.5], ["Ti", "9d", 0.5, 0, 0.5], ["S", "6c", 0, 0, 0.2433], ["S", "18h", 0.1647, 0.8353, 0.5802]], "relaxed_in": "r²SCAN", "before_relaxation": {"source": "a calculated one from the Alexandria database", "space_group": "R-3m", "cell": {"a": 6.862, "c": 18.212}, "sites": [["Sc", "3a", 0, 0, 0], ["Ti", "3b", 0, 0, 0.5], ["Ti", "9d", 0.5, 0, 0.5], ["S", "6c", 0, 0, 0.2434], ["S", "18h", 0.1643, 0.8357, 0.5805]]}}, "values": {"formation_energy_eV_per_atom": -1.708, "energy_above_hull_meV_per_atom": 7, "cohesive_energy_eV_per_atom": 5.28, "band_gap_eV": 0.0, "states_at_fermi_level_per_eV_per_atom": 0.49, "unenhanced_sommerfeld_coefficient_mJ_per_K2_per_mol_of_atoms": 1.14, "density_g_per_cm3": 3.32, "volume_Å3_per_atom": 18.96, "magnetic_order": "none", "dimensions_of_bonding": 3, "is_polar": false, "nearest_neighbours_Å": {"Ti–S": 2.42, "Sc–S": 2.54}, "neighbours": {"Sc": "6 S at 2.54 Å [ScS₆ octahedron, angles 86 to 94°]", "Ti1": "6 S at 2.44 Å [TiS₆ octahedron]", "Ti2": "6 S (2 at 2.42 and 4 at 2.47 Å) [TiS₆ octahedron]", "S1": "3 Ti at 2.42 Å", "S2": "3 Ti (1 at 2.44 and 2 at 2.47 Å) and 1 Sc at 2.54 Å"}, "shortest_distances_of_other_pairs_Å": {"Ti–Ti": 3.44, "Sc–Ti": 3.61}, "lowest_mixture_of_other_formulas": [{"formula": "Ti7S12", "space_group": "P-1", "share_of_atoms": 0.487, "formation_energy_eV_per_atom": -1.574, "structure_is_from": "the Materials Project"}, {"formula": "Ti2S3", "space_group": "Cc", "share_of_atoms": 0.321, "formation_energy_eV_per_atom": -1.641, "structure_is_by_analogy": true}, {"formula": "Sc2S3", "space_group": "Fddd", "share_of_atoms": 0.192, "formation_energy_eV_per_atom": -2.197, "structure_is_from": "the Materials Project"}], "energy_above_that_mixture_meV_per_atom": 7}, "notes_on_the_results": {"notes": ["Through its 6 S, Sc shares edges with 6 Ti, and corners with 6 Ti. Through its 6 S, Ti1 shares edges with 6 Ti, and corners with 6 Sc. Through its 6 S, Ti2 shares edges with 2 Sc and 6 Ti.", "The relaxed crystal is itself among the listed phases, one from Alexandria.", "No lower state came from starting with parallel or opposed spins. The first, coarse run had moments, which died in the relaxation."]}, "run_times": {"relaxation_and_ground_state": ["The learned potential PET-MAD, first guess at the structure, which DFT may not use (13 atoms): 12 s on 4 vCPUs (AMD EPYC).", "r²SCAN single point, 8 runs (13 atoms): from 9 s (5×5×5 k-mesh, light settings) to 24 s (5×5×5 k-mesh, spin-polarised, light settings) on 4 vCPUs (AMD EPYC), summing to 2.1 min.", "r²SCAN single point, 4 runs (spin-polarised, light settings): from 10 s (13 atoms, 5×5×5 k-mesh) to 25 s (26 atoms, 75 k-points) on 16 vCPUs (AMD EPYC), summing to 70 s.", "r²SCAN relaxation, 2 runs (13 atoms, 196 k-points, spin-polarised, 4 steps): 17 to 19 s each on 16 vCPUs (AMD EPYC).", "r²SCAN single point with band energies (13 atoms, 6×6×6 k-mesh, bands at 111 k-points): 12 s on 16 vCPUs (AMD EPYC).", "Together these used 41 vCPU-minutes."]}}